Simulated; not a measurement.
{"formula": "BaPd2SnSb", "space_group": "P2_1/m", "property": "plasma frequency and Fermi velocity", "method": {"name": "r²SCAN", "program": "The DFT code and BoltzTraP2 26.3.1", "known_error": "In our tests on 28 metals, its plasma frequencies missed the measured ones by 13% in the median and were mostly too high, most of all in the magnets Fe and FeSn, at 1.7 and 2.6 times the measured."}, "notes": ["BoltzTraP2 interpolated the bands from 4713 irreducible k-points. The sums over the Fermi surface are at 300 K, without spin–orbit coupling. The plasma frequency is Drude's, unscreened. All electrons are taken to have one mean free path λ, which isn't calculated. Correlations that make electrons heavier are left out."], "structure": {"cell": {"a": 4.73, "b": 4.713, "c": 10.936, "beta": 90.69}, "sites": [["Ba", "2e", 0.2449, 0.25, 0.243], ["Pd", "2e", 0.2538, 0.25, 0.6275], ["Pd", "2e", 0.7823, 0.25, 0.0008], ["Sn", "2e", 0.7507, 0.25, 0.5001], ["Sb", "2e", 0.2695, 0.25, 0.8777]], "relaxed_in": "r²SCAN", "starting_structure": "a calculated one from the Open Quantum Materials Database"}, "values": {"plasma_frequency_eV": 4.52, "rms_fermi_velocity_1e5_m_per_s": 6.26, "resistivity_times_mean_free_path_1e-16_ohm_m2": 15.7, "lowest_plasma_frequency_eV": 3.27, "highest_plasma_frequency_eV": 5.04, "resistivity_times_mean_free_path_along_best_axis_1e-16_ohm_m2": 12.7, "resistivity_times_mean_free_path_along_worst_axis_1e-16_ohm_m2": 28.8}, "ground_state": {"method": "r²SCAN", "program": "dft", "energy_above_hull_meV_per_atom": 0, "magnetic_order": "none"}, "notes_on_the_results": {"notes": ["The plasma frequency is 5.04 eV along a, 5.02 along b and 3.27 normal to the ab plane, with a root mean square of 4.52. On their own k-mesh, these sums have 0.49 states per eV and atom at the Fermi level.", "The resistivity times λ is 12.7 × 10⁻¹⁶ Ω m² along a, 12.8 along b and 28.8 normal to the ab plane, with a harmonic mean of 15.7."]}, "run_times": {"this_property": ["r²SCAN single point with band energies, 13 runs (10 atoms, 196 k-points): from 13 s (bands at 88 k-points) to 41 s (bands at 1,178 k-points) on 16 vCPUs (AMD EPYC), summing to 6.4 min.", "BoltzTraP2, band interpolation and Boltzmann transport, 4 runs (10 atoms, 7 bands): from 7 s (88 irreducible k-points) to 19 s (1,700 irreducible k-points) on 4 vCPUs (AMD EPYC), summing to 40 s.", "BoltzTraP2, band interpolation and Boltzmann transport (10 atoms, 7 bands, 4,713 irreducible k-points): 65 s on 32 vCPUs (AMD EPYC).", "Together these used 2.3 vCPU-hours."]}}